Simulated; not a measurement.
{"conductor": "TiN (rock salt)", "boundary": "Σ9 (221)[1-10] symmetric tilt boundary", "disorientation_deg": 38.9, "series": ["The resistance of grain boundaries in TiN (rock salt): symmetric tilt about [1-10]", "The resistance of grain boundaries in TiN (rock salt): the misorientation of the (114) twin, on other planes through [1-10]", "The resistance of the Σ9 (221)[1-10] symmetric tilt boundary in cubic conductors"], "method": "Landauer transmission at zero bias between two semi-infinite perfect crystals, from plane-wave PAW DFT in our DFT code, in r²SCAN, PBEsol and LAK (the meta-GGA of Lebeda, Aschebrock and Kümmel), all on one structure. The junction's potential comes from a slab of 272 atoms, with about 15 Å or more of each crystal, k-points that span 57 Å or more, Fermi–Dirac occupations at 300 K and no search for lower electronic states. Each crystal's potential comes from a bulk run of its own. The plane waves fade out smoothly around 510 eV in r²SCAN, 480 eV in PBEsol and 570 eV in LAK. The conductance per area, G, is averaged over the electrons' energies at 300 K, with the atoms at rest, and is summed over 321 inequivalent k-points in r²SCAN, which the program refined. With G₁ and G₂ the perfect crystals' ballistic conductances, the specific resistance is 1/G − (1/G₁ + 1/G₂)/2, a formula that takes the arriving electrons' directions to be randomised. 1 fΩ m² is 10⁻¹⁵ Ω m². In r²SCAN, PBEsol and LAK we left out the program's second self-consistent run, at 300 K and on refined k-points.", "structure_found_by": "The clean boundary is flat, ordered and at 0 K. 5,439 trials on interatomic potentials, ranked by the learned potential PET-MAD, proposed its forms, at the crystal's own composition. r²SCAN relaxed the best in a periodic bicrystal, whose boundaries are about 13 Å apart, and this is the lowest that ended soundly, or the simplest that ties with it. It was then set between two perfect crystals at r²SCAN's lattice, which were held at the offset of that bicrystal's grains, and r²SCAN relaxed the 19 Å between them again, in a slab with about 7 Å or more of each.", "tests": "On 15 ordered grain boundaries in 11 conductors, 25 Å of each crystal in the slab changed the resistance by at most 0.5%. Relaxing a region about 10 Å thicker around each of those boundaries changed its resistance by at most 2%. As a second code, SIESTA with TBtrans repeated 200 of our smaller ordered boundaries in PBEsol, on the same structures and by the same formula. Of those, 95 had a guest, and 183 were drawn at random. It gave no result on 2 more. Our DFT code's whole resistance differed from SIESTA's by a median 1.3%, and by at most 20%.", "lab_check": "We found no usable measurement of the resistance of a boundary or fault in such a compound. On elemental metals' clean boundaries this method missed its lab check, as in earlier studies, since real polycrystals resisted up to several times as much.", "doubts": ["Some of these results are doubtful; see the notes after them."], "results": {"r²SCAN": {"specific_resistance_fOhm_m2": 1.31, "conductance_per_fOhm_m2": 0.4808, "perfect_crystal's_ballistic_conductance_per_fOhm_m2": 1.3, "percent_of_channels_reflected": 63.1, "program's_estimate_of_the_k_sum's_error_in_the_conductance_percent": 0.7}, "PBEsol": {"specific_resistance_fOhm_m2": 1.31, "conductance_per_fOhm_m2": 0.4808, "perfect_crystal's_ballistic_conductance_per_fOhm_m2": 1.3, "percent_of_channels_reflected": 63.0, "program's_estimate_of_the_k_sum's_error_in_the_conductance_percent": 0.7}, "LAK": {"specific_resistance_fOhm_m2": 1.3, "conductance_per_fOhm_m2": 0.4825, "perfect_crystal's_ballistic_conductance_per_fOhm_m2": 1.3, "percent_of_channels_reflected": 63.0, "program's_estimate_of_the_k_sum's_error_in_the_conductance_percent": 0.7}}, "range_across_methods_as_percent_of_their_mean": 0.5, "resistivity_that_one_such_boundary_across_a_line_every_10_nm_would_add_uOhm_cm": {"r²SCAN": 13.1, "PBEsol": 13.1, "LAK": 13.0}, "copper_calculated_likewise": {"boundary": "Σ5 (210)[001] symmetric tilt boundary", "specific_resistance_fOhm_m2": {"r²SCAN": 0.142, "PBEsol": 0.14, "LAK": 0.146}, "this_boundary's_over_that": {"r²SCAN": 9.2, "PBEsol": 9.4, "LAK": 8.9}}, "the_boundary": {"about": "In r²SCAN, for the clean boundary in the periodic bicrystal. A bond joins unlike atoms within 2.64 Å. An atom is disturbed if its neighbours lie, as a root mean square, over a tenth of the shortest bond from their places in either grain.", "lattice_constants_A": [4.232, 4.232, 4.232], "energy_J_m2": 2.4, "excess_volume_A3_per_A2": 0.6, "repeat's_area_A2": 53.7, "the_boundary's_plane_is": "a glide plane", "disturbed_atoms_per_nm2": 67.0, "net_bonds_missing_per_nm2": 22.3, "shortest_distances_A": {"bicrystal": {"N–N": 2.72, "N–Ti": 1.94, "Ti–Ti": 2.74}, "bulk": {"N–N": 2.99, "N–Ti": 2.12, "Ti–Ti": 2.99}}}, "its_electrons": {"method": "r²SCAN", "percent_reflected_at_0.15_eV_below_the_Fermi_level_at_it_and_0.15_eV_above": [63, 63, 63], "least_and_most_Bader_charge_e": {"between_the_crystals": {"N": [-1.89, -1.65], "Ti": [1.65, 1.88]}, "in_the_lower_crystal": {"N": -1.83, "Ti": 1.84}}}, "structure": {"repeat_in_the_plane_A": [[5.9852, 0.0, 0.0], [0.0, 8.9778, 0.0]], "lower_crystal": {"fills_the_heights_below_A": 3.123, "vectors_A": [[-2.9926, 0.0, 0.0], [0.0, -8.9778, 0.0], [1.4963, 2.4938, 0.7054]], "atoms_A": [["Ti", 1.496, 0.998, 2.771], ["N", 1.496, 0.0, 6.297]]}, "atoms_between_A": [["N", 1.496, 7.978, 3.473], ["N", 4.488, 7.979, 3.473], ["Ti", 2.991, 3.492, 3.468], ["Ti", 0.003, 3.49, 3.463], ["N", 2.993, 1.491, 4.175], ["N", -0.001, 1.493, 4.175], ["Ti", 4.49, 5.98, 4.18], ["Ti", 1.494, 5.98, 4.176], ["N", 4.486, 3.986, 4.884], ["N", 1.5, 3.986, 4.883], ["Ti", -0.001, 8.47, 4.878], ["Ti", 2.992, 8.469, 4.887], ["N", 0.0, 6.479, 5.595], ["N", 2.994, 6.481, 5.59], ["Ti", 1.494, 1.989, 5.579], ["Ti", 4.489, 1.987, 5.582], ["Ti", 0.004, 4.482, 6.283], ["N", 1.498, 0.0, 6.3], ["N", 4.488, -0.003, 6.298], ["Ti", 2.989, 4.5, 6.313], ["N", 2.992, 2.494, 6.999], ["N", 0.003, 2.496, 7.0], ["Ti", 1.497, 6.986, 6.992], ["Ti", 4.493, 6.986, 6.997], ["Ti", 0.006, 0.493, 7.7], ["N", 4.476, 4.993, 7.696], ["N", 1.509, 4.988, 7.705], ["Ti", 2.99, 0.496, 7.715], ["Ti", 4.493, 3.01, 8.415], ["N", 2.985, 7.48, 8.42], ["N", -0.001, 7.478, 8.422], ["Ti", 1.501, 2.995, 8.432], ["Ti", 0.0, 5.454, 9.048], ["N", 1.498, 0.993, 9.103], ["N", 4.489, 0.99, 9.105], ["Ti", 3.001, 5.506, 9.174], ["N", 2.983, 3.502, 9.827], ["N", 0.024, 3.483, 9.831], ["Ti", 4.457, 7.96, 9.868], ["Ti", 1.515, 7.978, 9.904], ["Ti", 5.926, 1.475, 10.451], ["Ti", 3.047, 1.53, 10.451], ["N", 4.548, 5.971, 10.508], ["N", 1.442, 5.993, 10.519], ["N", 2.968, 8.569, 11.216], ["Ti", 4.482, 3.906, 11.222], ["Ti", 1.533, 4.134, 11.233], ["N", -0.001, 8.491, 11.249], ["Ti", 5.933, 6.41, 11.784], ["N", 4.493, 1.986, 11.904], ["Ti", 4.47, 0.107, 12.525], ["N", 0.016, 4.52, 12.573], ["N", 3.008, 4.52, 12.617], ["Ti", 1.477, 0.107, 12.664], ["N", 1.501, 1.986, 13.285], ["Ti", 2.941, 6.41, 13.406], ["N", 2.991, 8.491, 13.94], ["Ti", 4.526, 4.134, 13.956], ["Ti", 1.49, 3.906, 13.967], ["N", 5.961, 8.569, 13.974], ["N", 4.435, 5.993, 14.67], ["N", 1.555, 5.971, 14.681], ["Ti", 0.055, 1.53, 14.739], ["Ti", 2.933, 1.475, 14.738], ["Ti", 4.507, 7.978, 15.285], ["Ti", 1.464, 7.96, 15.321], ["N", 3.017, 3.483, 15.358], ["N", 5.976, 3.502, 15.362], ["Ti", 0.008, 5.506, 16.015], ["N", 1.496, 0.99, 16.084], ["N", 4.49, 0.993, 16.086], ["Ti", 2.992, 5.454, 16.141], ["Ti", 4.494, 2.995, 16.758], ["N", 2.991, 7.478, 16.767], ["N", 5.978, 7.48, 16.769], ["Ti", 1.5, 3.01, 16.775], ["Ti", -0.003, 0.496, 17.474], ["N", 4.502, 4.988, 17.485], ["N", 1.483, 4.993, 17.493], ["Ti", 2.998, 0.493, 17.49], ["Ti", 1.501, 6.986, 18.193], ["Ti", 4.49, 6.986, 18.197], ["N", 2.996, 2.496, 18.19], ["N", 0.0, 2.494, 18.19], ["Ti", 5.981, 4.5, 18.877], ["N", 4.49, 0.0, 18.889], ["N", 1.495, -0.003, 18.892], ["Ti", 2.996, 4.482, 18.906], ["N", 2.993, 6.479, 19.594], ["N", 0.001, 6.481, 19.599], ["Ti", 1.496, 1.987, 19.607], ["Ti", 4.487, 1.989, 19.611], ["N", 1.494, 3.986, 20.306], ["N", 4.493, 3.986, 20.306], ["Ti", -0.001, 8.469, 20.302], ["Ti", 2.992, 8.47, 20.311], ["N", 0.001, 1.491, 21.014], ["N", 2.992, 1.493, 21.015], ["Ti", 4.487, 5.98, 21.014], ["Ti", 1.497, 5.98, 21.01], ["N", 4.489, 7.978, 21.716], ["N", 1.495, 7.979, 21.717], ["Ti", 2.996, 3.49, 21.726], ["Ti", -0.002, 3.492, 21.722]], "upper_crystal": {"fills_the_heights_above_A": 22.066, "vectors_A": [[2.9926, 0.0, 0.0], [0.0, 8.9778, 0.0], [-1.4963, -2.4938, 0.7054]], "atoms_A": [["Ti", 4.489, -0.998, 15.365], ["N", 4.489, 0.0, 18.892]]}}, "notes_on_the_results": {"doubts": ["In the transmission's longer slab r²SCAN leaves a force of 0.11 eV/Å on a relaxed atom."]}, "run_times": ["r²SCAN relaxation between two leads, in our DFT code (184 atoms): 458 s on 32 vCPUs (Intel Xeon).", "r²SCAN transmission in our DFT code, in which at least one calculation stopped for want of memory (272 atoms): 1,593 s on 32 vCPUs (Intel Xeon).", "r²SCAN transmission in our DFT code (272 atoms): 166 s on one H100.", "PBEsol transmission in our DFT code, in which at least one calculation stopped for want of memory (272 atoms): 974 s on 32 vCPUs (Intel Xeon).", "PBEsol transmission in our DFT code (272 atoms): 162 s on one H100.", "LAK transmission in our DFT code, in which at least one calculation stopped for want of memory: 1,491 s on 32 vCPUs (AMD EPYC 9755).", "LAK transmission in our DFT code (272 atoms): 184 s on one H100."]}